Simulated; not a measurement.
{"formula": "PtAsP", "space_group": "P2_13", "property": "surface energy and band edges", "of": {"face": "(1 1 1)", "terminations": ["P, with 3 Pt at 0.52 Å beneath it as cut", "3 As, with 3 P at 0.77 Å beneath it as cut"]}, "method": {"name": "r²SCAN on a slab", "program": "dft"}, "notes": ["The cut breaks 10.1 Pt–As (2.50 Å), 5.0 Pt–P (2.41 Å) and 1.7 As–P (2.30 Å) bonds per nm², for the two new faces together.", "The slab's two sides differ, so its energy and stress are their means, and any pair of numbers is in the order of the terminations.", "The slab is bare and stoichiometric. A learned potential (PET-OMat) chose its cut.", "The values leave out spin–orbit coupling."], "caution": "Some of these results are doubtful; see the notes after them.", "structure": {"cell": {"a": 5.866}, "sites": [["Pt", "4a", 0.2591, 0.2591, 0.2591], ["As", "4a", 0.636, 0.636, 0.636], ["P", "4a", 0.8628, 0.8628, 0.8628]], "relaxed_in": "r²SCAN", "starting_structure": "a calculated one from the Materials Project", "slab": {"atoms": 72, "thickness_A": 20.3, "surface_cell": {"a": 8.3, "b": 8.3, "gamma": 60.0}}}, "values": {"mean_surface_energy_J_per_m2": null, "ionisation_energy_eV": null, "electron_affinity_eV": null}, "ground_state": {"method": "r²SCAN", "program": "dft", "energy_above_hull_meV_per_atom": 17, "magnetic_order": "none"}, "notes_on_the_results": {"notes": ["As cut, the slab has an electric field inside, from a polar cut or from charge that passes between its sides, and it wasn't relaxed. Another termination of this face needn't have one. Such a field tilts a slab's levels, and makes its energy depend on its thickness. So its figures are unreliable, and none is given as a value.", "The remaining notes are on the crystal's structure and ground state.", "At its size, the gap in r²SCAN is typically 20 to 40% too narrow, by our tests, and can be under half the real one."], "on_the_method": {"known_error": "None applies, since it gives no value."}}, "run_times": {"this_property": ["The learned potential PET-OMat, first guess at the structure, which DFT may not use (12 atoms): 10 s on 4 vCPUs (AMD EPYC).", "The learned potential PET-OMat, screening and relaxations of candidate slabs, 4 runs (at most 128 atoms): from 53 s (1 face) to 4.9 min (8 faces) on 16 vCPUs, summing to 9.1 min.", "r²SCAN relaxation in a fixed cell (24 atoms, 16 k-points, cell with vacuum, 5 steps): 77 s on 4 vCPUs (Intel Xeon Platinum 8488C).", "r²SCAN relaxation in a fixed cell, 9 runs (cell with vacuum): from 21 s (36 atoms, 16 k-points, 5 steps) to 2.9 min (48 atoms, 21 k-points, 6 steps) on 16 vCPUs, summing to 14 min.", "r²SCAN single point, 13 runs: from 19 s (12 atoms, 150 k-points) to 5.5 min (72 atoms, 15 k-points, cell with vacuum) on 4 vCPUs, summing to 24 min.", "r²SCAN single point, 12 runs: from 24 s (48 atoms, 8 k-points, cell with vacuum) to 8.9 min (144 atoms, 28 k-points, cell with vacuum) on 16 vCPUs, summing to 28 min.", "r²SCAN single point (48 atoms, 50 k-points, cell with vacuum): 7 s on one H100 GPU.", "r²SCAN single point with band energies, 4 runs (cell with vacuum): from 52 s (36 atoms, 25 k-points, bands at 28 k-points) to 4.6 min (60 atoms, 20 k-points, bands at 22 k-points) on 16 vCPUs, summing to 13 min.", "r²SCAN single point with band energies (12 atoms, 5×5×5 k-mesh, bands at 1 k-point): 10 s on 4 vCPUs (Intel Xeon Platinum 8488C).", "HSE06 single point with band energies (12 atoms, 5×5×5 k-mesh, bands at 6 k-points): 57 s on 16 vCPUs (AMD EPYC).", "HSE06 single point, 4 runs (cell with vacuum): from 34 s (24 atoms, 9 k-points) to 5.5 min (48 atoms, 8 k-points) on 16 vCPUs (AMD EPYC), summing to 11 min.", "Together these used 22 vCPU-hours and 7 s of an H100.", "These runs were for 6 cuts of its faces together."]}}